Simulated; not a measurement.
{"formula": "Ca8Pd2Sb", "space_group": "C2/m", "property": "orbital make-up of the electronic states", "method": {"name": "r²SCAN, with Löwdin's projections of the states", "program": "our DFT code", "known_error": "In our tests on 61 crystals, our DFT code and VASP agreed within 0.05 eV on a centre and 1 point on a share nine times in ten, but another choice of orbitals often changes a share by 10 to 60% of itself, and typically moves a centre by 0.1 eV, or by 0.3 for an early metal's d and 0.7 for a metal's p."}, "notes": ["Our DFT code projects the states on free atoms' orbitals, made orthogonal by Löwdin's method, and our own script averages over energy, so counts and shares are approximate.", "A shell's centre is the mean energy of the middle 80% of its filled states, over all its element's atoms, and its marks are the means around their 10% and 90% points. Its count includes its share of the bonds, so a formally empty shell has one too.", "Energies are from the Fermi level, and states are counted down to −12 eV, or −17 for Sb 5s and Sb 5p. A shell may have gaps between its marks, so its centre is a mean and needn't be a level. Weight in a distant band can pull a mark far out, and the centre too.", "Densities of states are of both spins, and are converged to about 5%, except beside narrow peaks and in dips. Those at the Fermi level are averaged over about 0.1 eV, so beside a steep edge they take in its tail.", "The rest of the states lies in shells that aren't named, such as most elements' outer s, or in no orbital, as between the atoms. Most metals' empty p shells aren't projected on, so their neighbours' counts and shares take in part of that weight.", "The empty d shell of Ca is projected on for the shares, and not for the counts.", "The d shell of Ca is wide enough to take in part of the neighbours' states, so its weight at the Fermi level can be too high.", "These states are calculated without spin–orbit coupling, which would split Sb 5p."], "structure": {"cell": {"a": 9.24, "b": 13.602, "c": 5.628, "beta": 104.05}, "sites": [["Ca", "4g", 0, 0.2411, 0], ["Ca", "4i", 0.3785, 0, 0.1972], ["Ca", "8j", 0.1988, 0.1339, 0.5867], ["Pd", "4h", 0, 0.3141, 0.5], ["Sb", "2a", 0, 0, 0]], "relaxed_in": "r²SCAN", "starting_structure": "a calculated one from the Alexandria database"}, "values": {"filled_shells": {"Pd 4d": {"electrons_per_atom": 9.7, "centre_eV": -3.09, "lower_mark_eV": -3.3, "upper_mark_eV": -2.9}, "Sb 5s": {"electrons_per_atom": 1.9, "centre_eV": -9.47, "lower_mark_eV": -9.5, "upper_mark_eV": -7.3}, "Sb 5p": {"electrons_per_atom": 4.9, "centre_eV": -2.67, "lower_mark_eV": -3.6, "upper_mark_eV": -1.2}}, "states_at_the_fermi_level_per_eV_per_atom": 0.55, "mean_states_per_eV_per_atom_in_ranges_from_the_fermi_level": {"−1.5 to 0 eV": 0.49, "−0.3 to 0 eV": 0.54, "0 to 0.3 eV": 0.5, "0 to 1.5 eV": 0.98}, "shares_at_the_fermi_level_percent": {"Ca 3d": 61, "Sb 5p": 3, "Pd 4d": 2, "the rest": 33}, "states_at_the_fermi_level_per_eV_per_atom_of_its_element": {"Ca 3d": 0.46, "Pd 4d": 0.074, "Sb 5s": 0.016, "Sb 5p": 0.17}}, "ground_state": {"method": "r²SCAN", "program": "our DFT code", "energy_above_hull_meV_per_atom": 105, "magnetic_order": "none"}, "notes_on_the_results": {"notes": ["Within 1.5 eV of the Fermi level the density of states, per eV and atom and averaged over about 0.1 eV, is highest (1.33) at +1.25 eV. Within 1.5 eV of the Fermi level it is lowest (0.33) at the lower end of that range.", "The remaining notes are on the crystal's structure and ground state.", "The crystal's relaxation began in space group Cm with 11 atoms in the primitive cell, and ended within 0.03 Å of the higher symmetry of space group C2/m."]}, "run_times": {"this_property": ["Our DFT code, r²SCAN single point with density of states, 2 runs (11 atoms, 175 k-points, 972-point k-mesh for the density of states): 2.5 to 4.1 min each on 16 vCPUs (Intel Xeon).", "Of these, the runs added for the analysis of the shells (methods run: r²SCAN) used 40 vCPU-minutes.", "Of these, the runs added for the analysis of the Fermi level (methods run: r²SCAN) used 65 vCPU-minutes.", "A calculation may also rest on runs that weren't added for it."]}}